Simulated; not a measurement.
{"formula": "LiCaI3", "space_group": "P2_1/m", "property": "refractive index and optical absorption", "method": {"name": "r²SCAN+rVV10 by independent particles, moved to HSE06's gap, without excitons, local fields, phonons or spin–orbit coupling", "program": "dft", "known_error": "In our tests on 54 crystals with direct gaps over 1.2 eV, it missed the refractive index measured below the gap by 3% on average, while Abbe numbers were about a quarter too high, and absorption near the edge was often only half the measured."}, "notes": ["If p, d or f levels of I form a band edge, spin–orbit coupling mixes them, which can brighten a weak or forbidden transition, though not one that parity forbids, and can shrink the spread between polarisations.", "The onsets rest on HSE06's gap, which is too narrow in such halides, and leave out excitons, which lower a real edge and so take back part of that error. In our tests on five, that gap lay from 1.5 eV under the measured edge of absorption to 0.3 above it.", "The remaining notes are on the crystal's structure and ground state.", "The gap of a halide in r²SCAN+rVV10 is typically 25 to 35% too narrow, by our tests.", "With spin–orbit coupling a gap in r²SCAN+rVV10 is usually too narrow, so it needn't be nearer the real one than the gap without."], "caution": "Some of these results are doubtful; see the notes after them.", "structure": {"cell": {"a": 7.579, "b": 4.543, "c": 10.767, "beta": 93.02}, "sites": [["Li", "2e", 0.1313, 0.25, 0.415], ["Ca", "2e", 0.4016, 0.25, 0.8315], ["I", "2e", 0.0456, 0.25, 0.6665], ["I", "2e", 0.467, 0.25, 0.337], ["I", "2e", 0.7491, 0.25, 0.002]], "relaxed_in": "r²SCAN+rVV10", "starting_structure": "a calculated one from the Alexandria database"}, "values": {"refractive_index_at_long_wavelengths": 1.88, "electronic_permittivity": 3.55, "refractive_index_at_589_nm": 1.93, "refractive_index_at_589_nm_by_polarisation": {"along a": 1.92, "perpendicular to the ab plane": 1.93, "along b": 1.94}, "birefringence_at_long_wavelengths": 0.017, "birefringence_at_589_nm": 0.02, "abbe_number": 26, "onset_of_direct_absorption_at_1_per_μm_eV": 5.35, "onset_above_band_gap_eV": 0.58, "onset_of_direct_absorption_at_10_per_μm_eV": 5.6, "direct_absorption_at_589_nm_per_μm": 0, "efficiency_of_an_ideal_solar_cell_0.5_μm_thick_by_direct_absorption_percent": 0.0}, "ground_state": {"method": "r²SCAN+rVV10", "program": "dft", "energy_above_hull_meV_per_atom": 17, "magnetic_order": "none"}, "notes_on_the_results": {"notes": ["Every transition is moved up by 0.67 eV, which makes the least direct gap 4.76 eV, as in HSE06. That is also its band gap.", "The transition across r²SCAN+rVV10's least direct gap, at Γ, is forbidden or nearly so: its Kane energy 2|p|²/m is under 0.01 eV. The first transition at that point whose mean Kane energy is 1 eV or more lies 0.69 eV higher.", "Direct absorption that is under 1 per μm, but can still matter in a thick piece, begins at the least direct gap of 4.76 eV.", "Some polarisation reaches 1 per μm at 5.32 eV, and at 5.47 eV all of them do, a spread of 0.15 eV. The first polarisation lies along b and the last at 26° from a, 90° apart.", "Up to 12 eV, the mean ε₂, smoothed by 0.1 eV, has a peak of 7.1 at 7.5 eV.", "Spin–orbit coupling, which is left out, narrows the least direct gap by 0.29 eV, and may move the onsets by as much."]}, "run_times": {"this_property": ["HSE06 single point with band energies (10 atoms, 18 k-points, bands at 5 k-points): 26 s on 16 vCPUs (Intel Xeon).", "r²SCAN+rVV10 single point with independent-particle optics (10 atoms, 48 k-points, 24-point k-mesh for the optics, 137 bands, k·p interpolation between the k-points): 1.7 min on 4 vCPUs (Intel Xeon).", "r²SCAN+rVV10 single point with independent-particle optics (10 atoms, 48 k-points, 1 k-point for the optics, 40 empty bands): 49 s on 4 vCPUs (Intel Xeon).", "Together these used 17 vCPU-minutes."]}}